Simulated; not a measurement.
{"title": "F* + H* → HF(g), at an adatom and the nearest rest atom (Ge–F and Sn–H) on Ge(111)-2×2 with adatoms", "sort": "recombinative desorption", "process": "epitaxy on Ge from the vapour, or its doping, pretreatment or contamination", "equation": "F* + H* → HF(g)", "surface": "Ge(111)-2×2 with adatoms: one adatom over a second-layer atom (the T4 site) and one rest atom in each 2×2 unit, as a model of the clean face's larger reconstruction. It is clean but for the reacting site. The site is an adatom and the nearest rest atom (Ge and Sn), of which the first bears F and the second H. In the equation, * marks a group on the surface.", "series": [{"series": "recombinative desorption, as the reaction changes (crystal: Ge; face: (111)-2×2 with adatoms; cover of the other sites: none; site: an adatom and the nearest rest atom; site's atoms: Ge and Sn)", "what_changes": "the reaction", "here": "F* + H* → HF(g), at an adatom and the nearest rest atom (Ge–F and Sn–H)"}, {"series": "recombinative desorption, as the site's atoms change (reaction: F* + H* → HF(g); crystal: Ge; face: (111)-2×2 with adatoms; cover of the other sites: none; site: an adatom and the nearest rest atom)", "what_changes": "the site's atoms", "here": "at an adatom and the nearest rest atom (Ge–F and Sn–H)"}, {"series": "recombinative desorption, as the face changes (reaction: F* + H* → HF(g); crystal: Ge; cover of the other sites: none; site's atoms: Ge and Sn)", "what_changes": "the face", "here": "(111)-2×2 with adatoms, at an adatom and the nearest rest atom (Ge–F and Sn–H)"}], "method": {"slab": "The slab has 8 atomic layers, and was built at the bulk's r²SCAN+rVV10 lattice constants. Its lowest two layers are held, as is the underside's ending of H. The top's reconstruction and cover were chosen, and weren't tested against others. For this record DFT relaxed all but the 36 held atoms of the slab's 113 (SnGe₉₈H₁₃F), in a periodic cell of 13.86 by 13.86 Å at 60° (1.66 nm²) that is 27.5 Å high.", "dft": "Plane-wave PAW DFT in our DFT code, with a cutoff of 570 eV (around which the plane waves fade out), a 2×2 mesh of k-points shifted from Γ by 0.5 and 0.5 of a step, Gaussian smearing of 0.02 eV and a dipole correction. Each gas is one molecule in a box, at the same cutoff. Structures were converged on r²SCAN+rVV10's own forces, to 0.03 eV/Å unless a doubt says otherwise, by our optimiser, in which a learned potential only chooses the next point. Each energy is then a single point with a search for lower electronic states, magnetic ones included. The values in HSE06-D3(BJ), rev-vdW-DF2 and RPBE are such single points on r²SCAN+rVV10's structures, and not those methods' own minima or saddles. RPBE has no dispersion term, so can put a state that dispersion binds, as it does a large adsorbed molecule, far too high.", "search": "Paths were searched with the potential PET-MAD (PET-MAD-S 1.6, learned from r²SCAN without spin), with D3(BJ) added. From 2 choices of reacting atoms it relaxed 95 poses with the bonds half made, tried to climb from 3 of them to saddles, and drove the bonds from 10 other starts, and found 6 paths, repeats included. One of the lowest paths was then tried in DFT. Each saddle has a negative curvature in DFT, and was followed down on both sides. A lower path, or another reaction altogether, may exist.", "zero_point_terms": "They are harmonic, from the vibrations of 13 atoms at and around the reacting bonds, with all the others held. Each is for r²SCAN+rVV10's own states, and needn't suit a method whose value is between others."}, "known_errors": ["This sort of step missed our check against measurements. Against 6 measured barriers to the desorption of H₂ from Si, Ge and diamond, and of HCl and HBr from Ge, with zero-point terms added and the lowest of our mechanisms for each, r²SCAN+rVV10 was off by 0.33 eV on average (15% of their mean size), and too high in 4. On the same structures the error was 0.34 eV (15%) in HSE06-D3(BJ), 0.43 eV (19%) in rev-vdW-DF2, 0.49 eV (21%) in RPBE. Of 8 differences over 0.3 eV between those cases, r²SCAN+rVV10 had the right sign in 8, and was off by 0.63 eV (39%) on average. Most of the references rest on desorption peaks with an assumed prefactor, and are uncertain by about 15%. The largest misses, on diamond, are each for one mechanism. ", "In 94 random steps of this kind, a second search with two to four times the tries found a path more than 0.1 eV lower, or one with no barrier, in 6, where barriers averaged 1.0 eV. Six slower ones hadn't ended, and neither search can find a mechanism that wasn't among its routes.", "On our structures, mostly of non-metals, VASP's single points repeated 133 of r²SCAN+rVV10's barriers to 0.008 eV on average (1% of their mean size), and 159 reaction energies to 0.012 eV (1%). A finer k-mesh moved such values by under 0.01 eV on average (under 1%), and by 0.17 eV at most.", "Energies are electronic ones, extrapolated to no smearing, with no zero-point, thermal or entropy terms and no spin–orbit coupling. They hold for this slab and coverage, and the slab's size wasn't varied for this case."], "reacting_bonds": {"site_and_mechanism": "the two groups join and leave", "bonds_to_form": ["F112–H113"], "bonds_to_break": ["Sn3–H113"], "bonds_free_to_break_or_stay": ["Ge110–F112", "Ge110–Ge4"]}, "outcome": "One saddle was found on the path.", "values": [{"quantity": "barrier", "definition": "The energy of the saddle less that of the surface before the step.", "eV": {"r²SCAN+rVV10": 1.19, "HSE06-D3(BJ)": 1.3, "rev-vdW-DF2": 0.94, "RPBE": 1.11}, "agreement": "The slab's 3 methods with dispersion span 0.36 eV, or 30% of r²SCAN+rVV10's value.", "zero_point_term_to_add_eV": {"r²SCAN+rVV10": -0.08}}, {"quantity": "reverse barrier", "definition": "The energy of the saddle less that of the path's end.", "eV": {"r²SCAN+rVV10": 0.66, "HSE06-D3(BJ)": 0.84, "rev-vdW-DF2": 0.68, "RPBE": 0.87}, "agreement": "The slab's 3 methods with dispersion span 0.18 eV, or 27% of r²SCAN+rVV10's value.", "zero_point_term_to_add_eV": {"r²SCAN+rVV10": -0.13}}, {"quantity": "reaction energy", "definition": "The energy of the products apart less that of the surface before the step. It's negative where the step releases energy. The surface after is the lowest of 2 relaxed forms.", "eV": {"r²SCAN+rVV10": 0.78, "HSE06-D3(BJ)": 0.71, "rev-vdW-DF2": 0.46, "RPBE": 0.32}, "agreement": "The slab's 3 methods with dispersion agree on the sign, and span 0.32 eV, or 41% of r²SCAN+rVV10's value. RPBE, without dispersion, has the same sign as r²SCAN+rVV10.", "zero_point_term_to_add_eV": {"r²SCAN+rVV10": 0.01}}, {"quantity": "reaction energy before anything leaves", "definition": "The energy of the path's end less that of the surface before the step.", "eV": {"r²SCAN+rVV10": 0.53, "HSE06-D3(BJ)": 0.46, "rev-vdW-DF2": 0.26, "RPBE": 0.24}, "agreement": "The slab's 3 methods with dispersion agree on the sign, and span 0.27 eV, or 51% of r²SCAN+rVV10's value. RPBE, without dispersion, has the same sign as r²SCAN+rVV10.", "zero_point_term_to_add_eV": {"r²SCAN+rVV10": 0.05}}, {"quantity": "desorption energy of what leaves", "definition": "The energy of the products apart less that of the path's end. It includes the surface's relaxation afterwards, and no barrier to it was searched for.", "eV": {"r²SCAN+rVV10": 0.24, "HSE06-D3(BJ)": 0.25, "rev-vdW-DF2": 0.2, "RPBE": 0.07}, "agreement": "The slab's 3 methods with dispersion agree on the sign, and span 0.05 eV, or 21% of r²SCAN+rVV10's value. RPBE, without dispersion, has the same sign as r²SCAN+rVV10.", "zero_point_term_to_add_eV": {"r²SCAN+rVV10": -0.04}}], "rate_constants": {"about": "log₁₀ of rates in s⁻¹ over one saddle at one site, by harmonic transition-state theory. Each takes its method's energies, and r²SCAN+rVV10's quantum vibrations of the atoms that the zero-point terms cover, with those under 50 cm⁻¹ raised to that. The spread is that of the methods with dispersion. It isn't the whole error, since tunnelling, other paths, anharmonic motion and the other atoms' entropy are left out. None is given where a barrier is too low for the theory, or from a molecule that the method binds by under 3kT. They haven't been checked against measurements, and aren't rates of growth or etching.", "tables": [{"of": "From the surface before the step over the saddle.", "rates": [{"celsius": 300, "log10_per_second": {"r²SCAN+rVV10": 3.1, "HSE06-D3(BJ)": 2.1, "rev-vdW-DF2": 5.2, "RPBE": 3.8}, "spread_in_decades": 3.1}, {"celsius": 400, "log10_per_second": {"r²SCAN+rVV10": 4.6, "HSE06-D3(BJ)": 3.7, "rev-vdW-DF2": 6.4, "RPBE": 5.2}, "spread_in_decades": 2.7}, {"celsius": 500, "log10_per_second": {"r²SCAN+rVV10": 5.7, "HSE06-D3(BJ)": 5.0, "rev-vdW-DF2": 7.3, "RPBE": 6.2}, "spread_in_decades": 2.3}]}, {"of": "Backwards from the path's end over the saddle. The molecule can desorb instead, so this doesn't rank gases by how readily they react.", "rates": [{"celsius": 300, "log10_per_second": {"r²SCAN+rVV10": 6.9, "HSE06-D3(BJ)": 5.3, "rev-vdW-DF2": 6.6, "RPBE": null}, "spread_in_decades": 1.6}, {"celsius": 400, "log10_per_second": {"r²SCAN+rVV10": 7.5, "HSE06-D3(BJ)": 6.2, "rev-vdW-DF2": null, "RPBE": null}}, {"celsius": 500, "log10_per_second": {"r²SCAN+rVV10": 8.0, "HSE06-D3(BJ)": 6.9, "rev-vdW-DF2": null, "RPBE": null}}]}]}, "states": {"about": "All of these are r²SCAN+rVV10's, unless a key names another method. An atom's number is its place in the cell, and a bonded neighbour is any atom within about 1.3 times the sum of the covalent radii, which at a saddle can be a mere contact. Energies count from the surface before the step, with any arriving gas far away. An imaginary wavenumber is from DFT's curvature along a direction that the optimiser's model gave, so its size is a lower limit. Stiff vibrations are the harmonic ones above 1300 cm⁻¹, of the atoms around the reacting bonds alone. Bader's charges are left out where their basins were doubtful, and on a slab with covalent bonds between like atoms, where their signs can mislead. Löwdin's are on another scale, and are too positive by the electrons that their orbitals miss, as their mean shows. A slab's gap and edges are those of the whole thin slab at its k-points, surface states and underside included, so they aren't the material's own. Those points omit Γ, so they can overstate even the slab's gap, and serve only to compare states. Where a molecule has no bound empty level, its LUMO is a state of its box. The dipole is the whole cell's, and is positive where its positive end is on top.", "in_order": [{"state": "the surface before the step", "is": "a minimum", "energy_eV": 0.0, "lengths_Å": {"F112–H113": 4.84, "Sn3–H113": 1.72, "Ge110–F112": 1.76, "Ge110–Ge4": 2.62}, "stiff_vibrations_per_cm": [1861], "bonded_neighbours_Å": {"Sn3": "H113 1.72, Ge15 2.58, Ge14 2.58, Ge17 2.58", "Ge4": "Ge16 2.47, Ge13 2.51, Ge18 2.51, Ge110 2.62", "Ge110": "F112 1.76, Ge4 2.62, Ge2 2.63, Ge6 2.63, Ge16 2.85", "F112": "Ge110 1.76", "H113": "Sn3 1.72"}, "loewdin_charges_e": {"Sn3": 0.35, "Ge4": -0.02, "Ge110": 0.59, "F112": -0.47, "H113": -0.07, "mean of all atoms": 0.03}, "gap_eV": {"r²SCAN+rVV10": 0.51, "HSE06-D3(BJ)": 0.78}, "band_edges_from_the_vacuum_eV": {"r²SCAN+rVV10": {"highest_filled": -5.1, "lowest_empty": -4.59}, "HSE06-D3(BJ)": {"highest_filled": -5.2, "lowest_empty": -4.42}}, "dipole_e_Å": -0.54}, {"state": "the path's start", "is": "a minimum", "energy_eV": 0.0, "lengths_Å": {"F112–H113": 4.81, "Sn3–H113": 1.72, "Ge110–F112": 1.76, "Ge110–Ge4": 2.63}}, {"state": "the saddle", "is": "a saddle", "energy_eV": 1.19, "lengths_Å": {"F112–H113": 1.28, "Sn3–H113": 1.91, "Ge110–F112": 2.02, "Ge110–Ge4": 3.18}, "angles_deg": {"Sn3–H113–F112": 154, "Ge110–F112–H113": 121}, "imaginary_wavenumber_per_cm": 930, "bonded_neighbours_Å": {"Sn3": "H113 1.91, Ge14 2.61, Ge17 2.61, Ge15 2.61", "Ge4": "Ge16 2.44, Ge13 2.49, Ge18 2.49", "Ge110": "F112 2.02, Ge2 2.60, Ge6 2.60, Ge16 2.82", "F112": "Ge110 2.02", "H113": "Sn3 1.91"}, "loewdin_charges_e": {"Sn3": 0.16, "Ge4": -0.02, "Ge110": 0.37, "F112": -0.44, "H113": 0.2, "mean of all atoms": 0.03}, "gap_eV": {"r²SCAN+rVV10": 0.52, "HSE06-D3(BJ)": 0.78}, "dipole_e_Å": -0.39}, {"state": "the path's end", "is": "a minimum", "energy_eV": 0.53, "lengths_Å": {"F112–H113": 0.94, "Sn3–H113": 2.58, "Ge110–F112": 3.09, "Ge110–Ge4": 2.65}, "stiff_vibrations_per_cm": [3643], "bonded_neighbours_Å": {"Sn3": "Ge15 2.65, Ge14 2.65, Ge17 2.65", "Ge4": "Ge16 2.48, Ge13 2.50, Ge18 2.50, Ge110 2.65", "Ge110": "Ge16 2.61, Ge2 2.62, Ge6 2.63, Ge4 2.65", "F112": "H113 0.94", "H113": "F112 0.94"}, "loewdin_charges_e": {"Sn3": 0.04, "Ge4": 0.02, "Ge110": 0.17, "F112": -0.46, "H113": 0.46, "mean of all atoms": 0.03}, "gap_eV": {"r²SCAN+rVV10": 0.56, "HSE06-D3(BJ)": 0.84}, "dipole_e_Å": -0.48}, {"state": "the surface after the step", "is": "a minimum", "lengths_Å": {"Ge110–Ge4": 2.62}, "bonded_neighbours_Å": {"Sn3": "Ge14 2.67, Ge17 2.67, Ge15 2.67", "Ge4": "Ge16 2.49, Ge13 2.50, Ge18 2.50, Ge110 2.62", "Ge110": "Ge16 2.59, Ge4 2.62, Ge2 2.63, Ge6 2.64"}, "loewdin_charges_e": {"Sn3": 0.1, "Ge4": 0.02, "Ge110": 0.11, "mean of all atoms": 0.03}, "gap_eV": {"r²SCAN+rVV10": 0.56, "HSE06-D3(BJ)": 0.84}, "band_edges_from_the_vacuum_eV": {"r²SCAN+rVV10": {"highest_filled": -4.76, "lowest_empty": -4.19}, "HSE06-D3(BJ)": {"highest_filled": -4.83, "lowest_empty": -3.99}}, "dipole_e_Å": -0.25}, {"state": "the leaving gas", "is": "a molecule of HF", "lengths_Å": {"F112–H113": 0.92}, "stiff_vibrations_per_cm": [4092], "bonded_neighbours_Å": {"F112": "H113 0.92", "H113": "F112 0.92"}, "loewdin_charges_e": {"F112": -0.46, "H113": 0.53, "mean of all atoms": 0.04}, "homo_lumo_gap_eV": {"r²SCAN+rVV10": 9.74, "HSE06-D3(BJ)": 10.74}}]}, "structures": {"about": "Positions in Å of the reacting groups and the atoms that hold them, with the vacuum along +z. The slab is periodic in its plane, so two bonded atoms may be printed a cell apart. The minima and saddles are r²SCAN+rVV10's.", "the path's start": "Ge2 9.40 0.14 18.12; Sn3 5.77 2.00 18.39; Ge4 12.52 2.00 18.11; Ge6 9.40 3.87 18.12; Ge13 13.70 -0.13 17.52; Ge14 7.00 -0.08 17.48; Ge15 3.36 2.01 17.45; Ge16 10.39 2.01 16.83; Ge17 7.00 4.08 17.47; Ge18 13.71 4.13 17.52; Ge110 10.41 2.01 19.68; F112 10.36 2.01 21.44; H113 5.74 2.00 20.11", "the saddle": "Ge2 9.29 0.10 18.04; Sn3 5.82 2.00 18.65; Ge4 12.60 2.00 18.13; Ge6 9.28 3.92 18.04; Ge13 13.74 -0.13 17.52; Ge14 6.91 0.00 17.39; Ge15 3.45 2.01 17.55; Ge16 10.46 2.01 16.96; Ge17 6.91 4.02 17.39; Ge18 13.74 4.14 17.52; Ge110 9.84 2.01 19.70; F112 8.11 2.01 20.76; H113 6.98 2.00 20.18", "the path's end": "Ge2 9.32 0.09 18.02; Sn3 5.76 2.00 18.93; Ge4 12.59 2.01 18.05; Ge6 9.31 3.93 18.02; Ge13 13.74 -0.14 17.51; Ge14 6.88 0.08 17.49; Ge15 3.53 2.01 17.51; Ge16 10.40 2.02 16.87; Ge17 6.88 3.93 17.49; Ge18 13.74 4.16 17.50; Ge110 10.35 2.01 19.47; F112 8.06 2.01 21.54; H113 7.27 2.01 21.03"}, "run_times": ["relaxations with the learned potential PET-MAD and D3(BJ) (113 atoms): 45 s on 8 vCPUs (AMD EPYC).", "search for the step's paths with the learned potential PET-MAD and D3(BJ) (113 atoms): 446 s on 16 vCPUs (Intel Xeon).", "r²SCAN+rVV10 relaxation in our DFT code, with the learned potential PET-MAD choosing the steps, 3 runs (111 to 113 atoms): 184 to 376 s each on 16 vCPUs (Intel Xeon).", "r²SCAN+rVV10 single point in our DFT code, with a search for lower electronic states, 4 runs (111 to 113 atoms): 787 to 1,774 s each on 16 vCPUs (AMD EPYC 9755, Intel Xeon).", "r²SCAN+rVV10 search for saddles and their ends in our DFT code, with the learned potential PET-MAD choosing the steps (113 atoms): 2,152 s on 32 vCPUs (Intel Xeon).", "r²SCAN+rVV10 single point in our DFT code, with a search for lower electronic states, 3 runs (113 atoms): 263 to 865 s each on 32 vCPUs (AMD EPYC, Intel Xeon).", "r²SCAN+rVV10 relaxation of a molecule in our DFT code, with the learned potential PET-MAD choosing the steps (2 atoms): 27 s on 8 vCPUs (Intel Xeon).", "r²SCAN+rVV10 single point of a molecule in our DFT code, with a search for lower electronic states (2 atoms): 14 s on 8 vCPUs (AMD EPYC).", "rev-vdW-DF2 single point of a molecule in our DFT code, with a search for lower electronic states (2 atoms): 33 s on 8 vCPUs (Intel Xeon).", "RPBE single point of a molecule in our DFT code, with a search for lower electronic states (2 atoms): 14 s on 8 vCPUs (Intel Xeon).", "HSE06-D3(BJ) single point of a molecule in our DFT code, with a search for lower electronic states (2 atoms): 29 s on 8 vCPUs (Intel Xeon).", "rev-vdW-DF2 single point in our DFT code, with a search for lower electronic states (113 atoms): 538 s on 16 vCPUs (Intel Xeon 6975P-C).", "RPBE single point in our DFT code, with a search for lower electronic states (113 atoms): 566 s on 16 vCPUs (AMD EPYC 9755).", "HSE06-D3(BJ) single point in our DFT code, with a search for lower electronic states (113 atoms): 43 s on one H100.", "rev-vdW-DF2 single points on 3 structures in our DFT code, with a search for lower electronic states (113 atoms): 1,842 s on 16 vCPUs (AMD EPYC 9755).", "RPBE single points on 3 structures in our DFT code, with a search for lower electronic states (113 atoms): 1,479 s on 16 vCPUs (Intel Xeon 6975P-C).", "HSE06-D3(BJ) single points on 3 structures in our DFT code, with a search for lower electronic states (113 atoms): 132 s on one H100.", "r²SCAN+rVV10 force constants by finite differences in our DFT code, 4 runs (111 to 113 atoms): 4,000 to 4,653 s each on 16 vCPUs (AMD EPYC 9755, Intel Xeon 6975P-C).", "r²SCAN+rVV10 force constants by finite differences in our DFT code (2 atoms): 75 s on 8 vCPUs (Intel Xeon)."]}